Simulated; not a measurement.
{"formula": "Mg14NiZn", "space_group": "Amm2", "property": "relaxed structure and formation energy", "method": {"name": "r²SCAN", "program": "dft", "known_error": "On alloys and other crystals with few anions or none in our tests, it missed measured formation enthalpies by 0.05 eV per atom and volumes by 1.5% on average. Its competing phases and elements may have used any of our builds. Put on one zero, their energies agreed within 0.13 meV per atom in nine of ten, but about one magnetic run in fifty ended in another state."}, "notes": ["A learned potential took the relaxation's first steps, and DFT finished it. No distortion of lower symmetry was looked for, except any that an order of spins or orbitals brings, so the crystal may be unstable against one.", "The hull is built from a list of measured and predicted phases of these elements, in the same method. Most of those were relaxed by a learned potential and then loosely by DFT, which in a few left the potential's cell as it was.", "In our tests the cohesive energies of 22 transition metals missed by 0.4 eV per atom on average, and a compound carries its elements' errors in proportion.", "The states at the Fermi level are averaged over about 0.1 eV.", "A label such as Mg1 counts that element's sites, in the structure's order.", "The formation energy is relative to hcp Mg, ferromagnetic fcc Ni and hcp Zn.", "The relaxed crystal is itself among the listed phases, one from the Materials Project."], "caution": "Some of these results are doubtful; see the notes after them.", "values": {"formation_energy_eV_per_atom": 0.022, "energy_above_hull_meV_per_atom": 70, "cohesive_energy_eV_per_atom": 1.86, "band_gap_eV": 0.0, "states_at_fermi_level_per_eV_per_atom": 0.32, "unenhanced_sommerfeld_coefficient_mJ_per_K2_per_mol_of_atoms": 0.76, "density_g_per_cm3": 2.33, "volume_Å3_per_atom": 20.68, "magnetic_order": "none", "dimensions_of_bonding": 3, "is_polar": true, "nearest_neighbours_Å": {"Mg–Ni": 2.77, "Mg–Zn": 2.81, "Mg–Mg": 2.95}, "neighbours": {"Mg1 and Mg2": "12 Mg at 3.05 to 3.29 Å [anticuboctahedron]", "Mg3": "11 Mg at 3.00 to 3.15 Å and 1 Zn at 3.06 Å [anticuboctahedron]", "Mg4": "1 Ni at 2.92 Å and 11 Mg at 2.95 to 3.21 Å [anticuboctahedron]", "Mg5": "12 Mg at 3.05 to 3.32 Å [anticuboctahedron]", "Mg6": "2 Ni at 2.77 and 3.44 Å, 2 Zn at 2.90 and 3.30 Å and 8 Mg at 2.95 to 3.18 Å", "Mg7": "1 Ni at 2.81 Å, 1 Zn at 2.81 Å and 10 Mg at 3.01 to 3.32 Å [anticuboctahedron]", "Ni": "10 Mg (8 at 2.77 to 2.92 and 2 at 3.44 Å) and 2 Zn at 3.15 Å [anticuboctahedron]", "Zn": "10 Mg at 2.81 to 3.30 Å and 2 Ni at 3.15 Å [anticuboctahedron]"}, "lowest_mixture_of_other_formulas": [{"formula": "Mg", "share_of_atoms": 0.812}, {"formula": "MgNiZn", "space_group": "Imma", "share_of_atoms": 0.188, "formation_energy_eV_per_atom": -0.257, "structure_is_by_analogy": true}], "energy_above_that_mixture_meV_per_atom": 70}, "structure": {"cell": {"a": 9.838, "b": 6.303, "c": 10.673}, "sites": [["Mg", "2a", 0, 0, 0], ["Mg", "2a", 0, 0, 0.4994], ["Mg", "4c", 0.2489, 0, 0.6706], ["Mg", "4c", 0.2545, 0, 0.1691], ["Mg", "4d", 0, 0.2487, 0.2547], ["Mg", "4e", 0.5, 0.2474, 0.2292], ["Mg", "8f", 0.2809, 0.243, 0.9271], ["Ni", "2b", 0.5, 0, 0.0148], ["Zn", "2b", 0.5, 0, 0.5022]], "relaxed_in": "r²SCAN", "before_relaxation": {"source": "a calculated one from the Alexandria database", "space_group": "Amm2", "cell": {"a": 10.097, "b": 6.242, "c": 10.661}, "sites": [["Mg", "2a", 0, 0, 0], ["Mg", "2a", 0, 0, 0.4993], ["Mg", "4c", 0.2479, 0, 0.6686], ["Mg", "4c", 0.2553, 0, 0.1675], ["Mg", "4d", 0, 0.2487, 0.254], ["Mg", "4e", 0.5, 0.2489, 0.2299], ["Mg", "8f", 0.2798, 0.2436, 0.9244], ["Ni", "2b", 0.5, 0, 0.0106], ["Zn", "2b", 0.5, 0, 0.4988]]}}, "notes_on_the_results": {"notes": ["Another structure of this formula, one from the Materials Project in space group P-6m2, lies 5 meV per atom above the crystal, which counts as a tie, and has nearly the same volume.", "No lower state came from starting with parallel or opposed spins."]}, "run_times": {"relaxation_and_ground_state": ["The learned potential PET-OMat, first guess at the structure, which DFT may not use (16 atoms): 6 s on 4 vCPUs (AMD EPYC).", "r²SCAN single point, 4 runs (16 atoms): from 12 s (108 k-points, light settings) to 18 s (32 k-points, spin-polarised) on 4 vCPUs (AMD EPYC), summing to 60 s.", "r²SCAN single point, 7 runs: from 16 s (16 atoms, 108 k-points, spin-polarised, light settings) to 57 s (32 atoms, 72 k-points, spin-polarised, light settings) on 16 vCPUs (Intel Xeon), summing to 3.6 min.", "r²SCAN relaxation, 2 runs (16 atoms, 4 steps): 19 s (120 k-points) and 46 s (640 k-points) on 16 vCPUs (Intel Xeon).", "r²SCAN single point with band energies (16 atoms, 144 k-points, bands at 133 k-points): 67 s on 16 vCPUs (Intel Xeon).", "Together these used 98 vCPU-minutes."]}}